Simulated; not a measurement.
{"formula": "LaFeGe3", "space_group": "I4mm", "property": "phonon-limited electrical resistivity", "method": {"name": "An attempt at harmonic phonons and their coupling to each spin's electrons by linear response in PBEsol, without spin–orbit coupling", "program": "dft", "known_error": "It leaves out magnons and disorder of the spins, and in our tests it gave 0.24 to 0.79 times the measured resistivities of seven magnets that are ordered at 300 K, and Fe's current a polarisation of 21%, against 77% measured in a film (arXiv:2412.20531)."}, "notes": ["It's in PBEsol since we don't run r²SCAN's linear response on magnets.", "The remaining notes are on the crystal's structure and ground state.", "r²SCAN puts the magnetic metals Cr, Fe and Co too low in energy beside many of their compounds, so one that has been made can seem unstable, most of all where that element is among its competing phases.", "r²SCAN can give a metal moments that are too large, or that the real one lacks, and can choose the wrong order."], "values": {"resistivity_300K_microohm_cm": null}, "structure": {"cell": {"a": 4.404, "c": 9.913}, "sites": [["La", "2a", 0, 0, 0], ["Fe", "2a", 0, 0, 0.33], ["Ge", "2a", 0, 0, 0.5633], ["Ge", "4b", 0, 0.5, 0.2404]], "relaxed_in": "r²SCAN", "starting_structure": "a measured one from the Crystallography Open Database"}, "ground_state": {"method": "r²SCAN", "program": "dft", "energy_above_hull_meV_per_atom": 32, "magnetic_order": "ferromagnetic"}, "notes_on_the_results": {"notes": ["No value is given. PBEsol loses its moments, so the response would be of another state than the ground state's. Either state may be the real one."]}, "run_times": {"this_property": ["PBEsol single point, 3 runs (5 atoms): from 10 s (5×5×5 k-mesh, spin-polarised) to 16 s (972 k-points, spin-polarised) on 4 vCPUs (AMD EPYC), summing to 37 s.", "PBEsol relaxation (5 atoms, 400 k-points, 6 steps): 13 s on 4 vCPUs (AMD EPYC).", "Together these used 3.3 vCPU-minutes."]}}